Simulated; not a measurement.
{"formula": "Al2O3", "space_group": "R-3c", "property": "point defect", "of": {"defect": "Zr on Al's site"}, "method": {"name": "r²SCAN supercell at one k-point, searched from several starting structures in PBEsol, corrected for its size, and set against HSE06's band edges, with the energies of the states that are stable or nearly so from a larger supercell of 190 atoms", "program": "VASP 6.6.1, with our DFT code for the band edges and the permittivity, and pydefect 0.10.1 for the correction", "known_error": "Twenty donors' levels were 0.15 eV from measured ones on average, but the seven deeper than 0.1 eV were 0.4 off and the worst 1.4; formation energies were 0.5 eV off for Schottky and Frenkel pairs, nearly all in halides, and a like calculation of neutral oxygen vacancies was 0.8 eV off; those tests had no larger supercell."}, "notes": ["Charges from +1 to −3 were calculated, in a supercell of 80 atoms whose images lie 9.5 Å apart. There, at one mean-value k-point, away from Γ, VASP relaxed 25 defect structures with PBEsol, and then, with r²SCAN, the best at each charge that the defect held. A relaxation stops, often at its first step in the second functional, once it is predicted to gain under 4 meV more in the first or 8 meV in the second, and that gain is counted. One that runs out of steps may have up to 50 meV left. The size correction (after Kumagai and Oba) uses a static permittivity of 9.3 to 11.3 by axis.", "Where Zr has a partly filled d or f shell, its levels are less sure, since r²SCAN misplaces such a shell.", "Each charge's spin was chosen at a k-point that splits degenerate levels, and in PBEsol unless another came close there, so a higher one may be the true one. Only the nearest neighbours are listed, so longer bonds may be left out. HSE06 often makes so wide a gap too narrow, by a few tenths of an eV or, in the widest, by over 2 eV, so levels may lie further from one edge or both than is given, and one just inside the true gap may be missed. The edges' error also passes into the formation energies of charged states, and of those with a shallow or localised carrier.", "The remaining notes are on the crystal's structure and ground state.", "The gap in r²SCAN is typically 20 to 30% too narrow, by our tests."], "caution": "Some of these results are doubtful; see the notes after them.", "values": {"host_band_gap_eV": 8.09, "stable_charges": [1, 0, -1], "transition_levels": [{"charges": "+1/0", "above_valence_band_eV": 6.27, "below_conduction_band_eV": 1.82}, {"charges": "0/-1", "above_valence_band_eV": 7.46, "below_conduction_band_eV": 0.64}], "formation_energy_with_fermi_level_at_valence_band_top_eV": {"+1": -2.56, "0": 3.71, "-1": 11.16, "-2": 19.34, "-3": 27.86}, "formation_energy_with_fermi_level_in_mid_gap_eV": 1.48, "growth_for_these_energies": {"favours_the_defect": "most", "chemical_potentials_from_elements_at_0_K_eV": {"Zr": -0.85, "Al": -0.49}, "in_equilibrium_with": ["solid ZrAl₂ from the Materials Project", "solid ZrO₂ from the Materials Project"]}, "unpaired_electrons": {"+1": 0, "0": 1, "-1": 2}, "capture_of_a_carrier": {"charge_before": 0, "captures": "hole", "zero_phonon_line_eV": 6.27, "relaxation_energy_eV": 1.17, "mean_phonon_energy_meV": 92, "huang_rhys_factor": 12.7, "classical_barrier_to_nonradiative_capture_eV": 5.53, "emission_peak_if_radiative_eV": 5.1, "emission_width_at_300_K_eV": 0.8}}, "structure": {"cell": {"a": 4.759, "c": 12.995}, "sites": [["Al", "12c", 0, 0, 0.1481], ["O", "18e", 0.3064, 0, 0.25]], "relaxed_in": "r²SCAN", "starting_structure": "a measured one from the Crystallography Open Database"}, "ground_state": {"method": "r²SCAN", "program": "our DFT code", "energy_above_hull_meV_per_atom": 0, "magnetic_order": "none"}, "notes_on_the_results": {"notes": ["Aligned by the mean electrostatic potential, HSE06's valence-band top lies 0.89 eV below r²SCAN's, and its conduction-band bottom 0.05 eV above r²SCAN's, whose gap is 7.16 eV with the supercell's settings. Unless it is said below, a deep level stays put while those edges move, so its depth changes by that edge's shift.", "With r²SCAN, VASP also relaxed the states that are stable or nearly so in a larger supercell, of 190 atoms whose images lie 12.7 Å apart, and corrected them likewise. That changed their energies by −0.01 eV at +1, −0.06 eV at 0, −0.22 eV at −1 and −0.01 eV at −2. The results include those changes, while the structures, the relaxation that follows a capture and any other state's energy are the first cell's. Counting from the valence-band top, the first cell alone gave (+1/0) at 6.32 eV; (0/−1) at 7.61 eV; (−1/−2) at 7.96 eV. A still larger cell might move (0/−1) by up to as much again, either way.", "At a charge of +1, it has 6 O at 1.97 to 2.15 Å, where Al had 6 O at 1.86 to 1.97 Å. At a charge of 0, with one unpaired electron and 88% of the atoms' spin on one Zr, it has 6 O at 2.00 to 2.21 Å, where Al had 6 O at 1.86 to 1.97 Å. At a charge of −1, with two unpaired electrons and 89% of the atoms' spin on one Zr, it has 6 O at 2.08 to 2.25 Å, where Al had 6 O at 1.86 to 1.97 Å.", "At a charge of −3 it or the atoms near it can rearrange, but the best such structure that was found misses being stable by 0.51 eV where it comes nearest: it has 6 O at 2.04 to 2.30 Å, where Al had 6 O at 1.86 to 1.97 Å, and lies 0.3 Å off the site, and one Al atom has moved 1.0 Å towards the defect's site.", "At a charge of 0 the defect can capture a hole from the valence-band top, which frees 6.27 eV. The atoms then move, by 1.1 amu^½ Å in mass-weighted distance, and give 1.17 eV to phonons, so the emission peaks at 5.10 eV. Of that relaxation, 0.49 eV is the correction for the cell's size, mostly for the ions' polarisation beyond it. The motion and its forces are only those within the cell. By the forces that set off that motion, the phonons' mean energy is 92 meV, and so the Huang–Rhys factor is 13. That makes the band 0.77 eV wide at half its height in the cold, and 0.80 eV at 300 K. The two states' parabolas cross 5.5 eV up, which is the classical barrier to capture without light. Any error in HSE06's gap passes into these energies. Stiff modes rule the phonons' mean energy, so the Huang–Rhys factor is a lower bound. This isn't the light of a transition within Zr's own d or f shells, which wasn't calculated. The hole is taken from its band's edge, though by this method it first traps itself in this crystal, by 0.81 eV, which would lower the zero-phonon line by as much. In our tests in GaN, this method's emission peaks were 0.15 to 0.9 eV too low.", "O₂ is taken as no richer than at 1000 K and 1 bar, and all else is at 0 K. With the Fermi level less than 2.56 eV above the valence-band top its energy is below zero, so it would form until it had pushed the Fermi level back.", "The functionals r²SCAN, HSE06 and DD-RSH-CAM agree that this defect can turn positive (a donor level) or negative (an acceptor level), but not on its charges: in r²SCAN it is stable at a charge of +1, 0 and −1; in HSE06 at +1, 0, −1 and −2; in DD-RSH-CAM at +1, 0, −1, −2 and −3. A level counts here however deep it is, and needn't dope the crystal. Of the levels that can be compared, (0/−1) differs most: r²SCAN, HSE06 and DD-RSH-CAM put it 92%, 91% and 87% of the way up their gaps, and differ by 5% of the gap. These results aren't independent: each hybrid starts from r²SCAN's structures and spins and tries no other charge, and r²SCAN takes HSE06's band edges.", "Across a series of dopants on Al's site in this crystal, r²SCAN, HSE06 and DD-RSH-CAM agree on the trend of the levels that all three give as values. Among 5 dopants, 13 pairs of those levels have the same charges and lie at least 5% of the gap apart in some functional, and all three put 13 of these pairs in the same order. That leaves out any level that one of them doesn't settle, on which they may agree less. On whether a dopant can turn positive, negative, both or neither anywhere in the gap, they agree for 6 of the 6 whose stable charges all three give."]}, "run_times": {"this_property": ["Our DFT code, r²SCAN single point (10 atoms, 100 k-points): 6 s on 4 vCPUs (Intel Xeon).", "Our DFT code, HSE06 single point with band energies (10 atoms, 4×4×4 k-mesh, bands at 1 k-point): 9 s on 16 vCPUs (AMD EPYC).", "Our DFT code, r²SCAN single point with band energies (10 atoms, 6×6×6 k-mesh, bands at 4 k-points): 5 s on 4 vCPUs (Intel Xeon).", "Our DFT code, r²SCAN DFPT Γ-point phonons, permittivity and Born charges with their ground state (10 atoms, 100 k-points, further k-points of its own for the field's response): 9 s on 16 vCPUs (AMD EPYC).", "pydefect, finite-size charge corrections, 32 runs: 2 to 4 s each on 4 vCPUs, summing to 80 s.", "Its runs, timed or not, include those on the perfect crystal, and any on an element, but not those behind its hull of competing phases."]}}